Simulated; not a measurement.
{"formula": "CoO", "space_group": "R-3m", "property": "an error bar on a formation energy", "method": {"name": "BEEF-vdW's ensemble, starting from the crystal as relaxed in r²SCAN+U (U = 2.3 eV on Co)", "program": "VASP 6.6.1", "settings": {"compare": "elements"}, "run_in": "BEEF-vdW", "as_run": ["Energies in BEEF-vdW, by VASP. Each spread is one standard deviation over its ensemble of functionals, with the structures and densities held.", "The crystal was relaxed again in BEEF-vdW, from its ground state's magnetic order, and its volume grew by 1.8%."], "by_quantity": ["formation energy: BEEF-vdW, with its ensemble's spread"], "in_general": "The crystal, its elements and competing phases are relaxed in BEEF-vdW, which has an ensemble of variants (Wellendorff et al., 2012). All variants are GGAs with the same dispersion, so their spread misses shared errors. Of our 124 nonmagnetic compounds, 65% had a measured enthalpy within one spread. BEEF-vdW's formation enthalpies averaged 0.18 eV per atom too shallow for insulators, 0.12 for carbides, nitrides and borides, and about right for intermetallics. VASP gives the energies, their parts, forces and stresses, and ASE makes the ensemble's members from the parts. Our own scripts step the structures to their minima, take differences between phases, and work out the members' spread and shares."}, "notes": ["Energies in BEEF-vdW, by VASP. Each spread is one standard deviation over its ensemble of functionals, with the structures and densities held.", "It wasn't set against any competing phase.", "BEEF-vdW is run without the Hubbard U that the ground state had on Co, so a partly filled shell's gap may shrink or close.", "All the ensemble's functionals are GGAs, so its spread leaves out what a U or exact exchange would do to d or f electrons with moments. Our 124 test compounds had no moments."], "values": {"formation_energy_in_BEEF-vdW_in_eV_per_atom": -0.642, "spread_of_the_formation_energy_over_BEEF-vdW's_ensemble_in_eV_per_atom": 0.261}, "structure": {"cell": {"a": 3.025, "c": 7.321}, "sites": [["Co", "3a", 0, 0, 0], ["O", "3b", 0, 0, 0.5]], "relaxed_in": "r²SCAN+U (U = 2.3 eV on Co)", "starting_structure": "a measured one from the Crystallography Open Database"}, "notes_on_the_results": {"notes": ["The crystal was relaxed again in BEEF-vdW, from its ground state's magnetic order, and its volume grew by 1.8%.", "Formation energy: −0.642 eV per atom, with a spread of 0.261, from ferromagnetic hcp Co (space group P6_3/mmc) and O₂ molecules."], "on_the_method": {"uncertainty_of_the_calculation": {"formation energy": "0.26 eV per atom"}}}, "run_times": {"this_calculation": ["VASP, BEEF-vdW single point (4 atoms, 108 k-points, spin-polarised, light settings): 35 s on 16 vCPUs (AMD EPYC).", "The learned potential PET-OMat, finite-difference Hessian to precondition DFT's relaxation, 3 runs (4 atoms): 7 to 8 s each on 4 vCPUs (AMD EPYC), summing to 23 s.", "VASP, BEEF-vdW relaxation, 3 runs (4 atoms, spin-polarised, 3 steps): from 96 s (256 k-points) to 6.4 min (2,916 k-points) on 16 vCPUs (AMD EPYC), summing to 11 min.", "VASP, BEEF-vdW single point with its error ensemble, 3 runs (spin-polarised): from 63 s (2 atoms, 5,733 k-points) to 4.4 min (2 atoms, 1 k-point) on 16 vCPUs (AMD EPYC), summing to 8.2 min.", "Together these used 5.2 vCPU-hours."]}}